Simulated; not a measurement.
{"formula": "SrTiSiO5", "space_group": "C2/c", "property": "point defect", "of": {"defect": "F on O's site", "site": ["O", "4e", 0, 0.0611, 0.25]}, "method": {"name": "HSE06 supercell at one k-point, with the atoms held where r²SCAN left them after a search in PBEsol, and corrected for its size", "program": "VASP 6.6.1, with our DFT code for the band gap and the permittivities, and pydefect 0.10.1 for the correction"}, "notes": ["Only the nearest neighbours are listed, so longer bonds may be left out.", "In such a compound of Ti, HSE06's gap may be too wide as well as too narrow, and the levels' depths err with it.", "The remaining notes are on the crystal's structure and ground state.", "In a wide-gap oxide of Ti, V, Nb, Ta, Mo or W, the gap in r²SCAN is typically 0 to 15% below the measured edge of absorption, by our tests."], "caution": "Some of these results are doubtful; see the notes after them.", "values": {"host_band_gap_eV": 4.52, "stable_charges": [1, 0], "further_charges_may_be_stable": true, "transition_levels": [{"charges": "+1/0", "above_valence_band_eV": 3.97, "below_conduction_band_eV": 0.55}]}, "structure": {"cell": {"a": 6.701, "b": 8.917, "c": 7.115, "beta": 113.64}, "sites": [["Sr", "4e", 0, 0.3314, 0.25], ["Ti", "4a", 0, 0, 0], ["Si", "4e", 0, 0.6858, 0.25], ["O", "4e", 0, 0.0611, 0.25], ["O", "8f", 0.0929, 0.2091, 0.6133], ["O", "8f", 0.1892, 0.4262, 0.9047]], "relaxed_in": "r²SCAN", "starting_structure": "a calculated one from the Alexandria database"}, "ground_state": {"method": "r²SCAN", "program": "our DFT code", "energy_above_hull_meV_per_atom": 4, "magnetic_order": "none"}, "notes_on_the_results": {"notes": ["Charges from +1 to −1 were calculated, in a supercell of 80 atoms whose images lie 10.0 Å apart. There, at one mean-value k-point, away from Γ, VASP relaxed eleven defect structures with PBEsol, and then, with r²SCAN, the best at each charge that the defect held. A relaxation stops, often at its first step in the second functional, once it is predicted to gain under 4 meV more in the first or 8 meV in the second, and that gain is counted. One that runs out of steps may have up to 50 meV left. The size correction (after Kumagai and Oba) uses a static permittivity of 15 to over 200 by axis. Of three sites it is on the one that is lowest at a charge of +1, by 0.69 and 1.10 eV in PBEsol. Its other charges were started only there, and on another site its levels may differ.", "VASP then ran HSE06 on two of the defect's structures and on the perfect cell, with the atoms held. Those are the states that were stable in r²SCAN or might become so, and the hybrid hasn't tested any other charge. The valence-band top is the perfect cell's highest level, moved by r²SCAN's step from its k-point to the true top, and the gap of 4.5 eV is HSE06's by our DFT code.", "As the Fermi level rises through the gap, the defect's charge goes from +1 to 0. (+1/0) lies 3.97 eV above the valence-band top and 0.55 eV below the conduction-band bottom. No negative state was found to be stable in the gap (but no starting structure put a second electron into the first one's distortion).", "Counting from the valence-band top, the study from r²SCAN's energies, in the same gap, has (+1/0) at 3.70 eV. That study's energy at a charge of 0 isn't plain r²SCAN's, whose self-interaction tends to spread a carrier. The trapped electron's energy is taken from its orbital, as calculated in the same structure without that carrier.", "At a charge of +1, it has 2 Ti at 2.02 Å and 1 Sr at 2.39 Å, where O had 2 Ti at 1.86 Å and 1 Sr at 2.41 Å. At a charge of 0, with one unpaired electron and 94% of the atoms' spin on one Ti, it has 2 Ti at 2.01 Å and 1 Sr at 2.39 Å, where O had 2 Ti at 1.86 Å and 1 Sr at 2.41 Å.", "At a charge of 0, HSE06 leaves a force of 0.8 eV/Å, net of any in the perfect cell, on an atom, so that state might gain up to some tenths of an eV by relaxing. With self-interaction taken out, the study in r²SCAN traps an electron 0.82 eV from the conduction-band bottom, at a charge of 0. Methods can differ by half an eV or more on such a carrier, even on one structure.", "At a charge of −1 the extra electrons spread widely from each of the search's usual starting structures that settled in PBEsol, whose conduction band lies too low. A DX centre isn't ruled out."], "on_the_method": {"known_error": "Twenty donors' levels were 0.13 eV from measured ones on average, but the eight deeper than 0.1 eV were 0.3 off and the worst 1.2."}}, "run_times": {"this_property": ["Our DFT code, r²SCAN single point (16 atoms, 48 k-points): 9 s on 4 vCPUs (AMD EPYC).", "Our DFT code, HSE06 single point with band energies (16 atoms, 30 k-points, bands at 5 k-points): 71 s on 16 vCPUs (AMD EPYC).", "Our DFT code, r²SCAN single point with band energies (16 atoms, 120 k-points, bands at 4 k-points): 14 s on 4 vCPUs (AMD EPYC).", "Our DFT code, r²SCAN DFPT Γ-point phonons, permittivity and Born charges with their ground state (16 atoms, 48 k-points, further k-points of its own for the field's response): 31 s on 16 vCPUs (AMD EPYC).", "Our DFT code, r²SCAN DFPT Γ-point phonons with their ground state (16 atoms, 192 k-points): 63 s on 16 vCPUs (AMD EPYC).", "pydefect, finite-size charge corrections, 14 runs: 2 to 4 s each on 4 vCPUs (Intel Xeon), summing to 39 s.", "Its runs, timed or not, include those on the perfect crystal, and the semilocal search for the defect's structures."]}}